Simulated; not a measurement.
{"formula": "SrEu2SbI3", "space_group": "P4/mmm", "property": "Bader charges", "method": {"name": "r²SCAN+rVV10, with Bader's analysis of the density", "program": "our DFT code", "known_error": "In our tests on over 100 crystals, our DFT code's and VASP's mean charges of an element differed by 0.01 e in the median, and by about 0.3 e at most, in perchlorates, where our DFT code's match a calculation with all the electrons."}, "notes": ["A Bader charge is not an oxidation state: in a salt it's usually smaller, and in an alloy it also counts how the atoms share the space.", "Our own script averages the atoms' charges, and gives any maximum of the density on a bond between two like atoms of a non-metal or metalloid to those atoms.", "Electrons between the atoms, as in an electride, count as an atom's unless the density has a maximum there.", "The values leave out spin–orbit coupling.", "The remaining notes are on the crystal's structure and ground state.", "r²SCAN can make the volume of a compound of divalent Eu 5% too small."], "caution": "The crystal's structure or ground state is in some doubt; see the notes after the results.", "structure": {"cell": {"a": 6.545, "c": 6.572}, "sites": [["Sr", "1a", 0, 0, 0], ["Eu", "2e", 0, 0.5, 0.5], ["Sb", "1b", 0, 0, 0.5], ["I", "1d", 0.5, 0.5, 0.5], ["I", "2f", 0, 0.5, 0]], "relaxed_in": "r²SCAN+rVV10", "starting_structure": "a calculated one from the Open Quantum Materials Database"}, "values": {"mean_charges_e": {"Sr": 1.47, "Eu": 1.4, "Sb": -1.88, "I": -0.8}, "mean_basin_volumes_Å3": {"Sr": 20.4, "Eu": 22.8, "Sb": 54.6, "I": 52.5}}, "ground_state": {"method": "r²SCAN+rVV10", "program": "our DFT code", "energy_above_hull_meV_per_atom": 18, "magnetic_order": "ferromagnetic", "kind_of_order_is_decided_in_this_method": false}, "notes_on_the_results": {"notes": ["The remaining notes are on the crystal's structure and ground state.", "The magnetic order is undecided, since the lowest states are too close to rank with confidence.", "The gap depends on the order: in r²SCAN+rVV10 and on the same k-points, another state, with opposed spins and no net moment, has a gap of 0.36 eV.", "r²SCAN puts europium's filled 4f states too high, which often closes a gap, and then makes its magnetic order unreliable. In that functional the crystal's electrons nearly fill whole bands, so the real one may well be a semiconductor.", "Spin–orbit coupling takes the ground state's density of states at the Fermi level from 0.01 to 0.11 per eV per atom.", "r²SCAN+rVV10 can choose the wrong magnetic order in a metal."]}, "run_times": {"this_property": ["Our DFT code, r²SCAN+rVV10 single point with Bader charges (7 atoms, 320 k-points, spin-polarised): 37 s on 16 vCPUs (Intel Xeon)."]}}